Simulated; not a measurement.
{"formula": "C12H16CaK2N12O16", "space_group": "C2/m", "property": "point defect", "of": {"defect": "Mn on Ca's site"}, "method": {"name": "r²SCAN+rVV10 supercell at one k-point, searched from several starting structures in PBEsol, corrected for its size, and set against HSE06's band edges", "program": "VASP 6.6.1, with our DFT code for the band edges and the permittivity, and pydefect 0.10.1 for the correction", "known_error": "Twenty-nine levels of Ti to Cu, nearly all in tetrahedral semiconductors, were 0.2 eV from measured ones on average, but both in gaps of over 3.5 eV were 0.8 too high; formation energies were 0.5 eV off for Schottky and Frenkel pairs, nearly all in halides, and a like calculation of neutral oxygen vacancies was 0.8 eV off."}, "notes": ["Charges from +3 to −1 were calculated, in a supercell of 118 atoms whose images lie 10.5 Å apart. There, at one mean-value k-point, away from Γ, VASP relaxed 33 defect structures with PBEsol, and then, with r²SCAN+rVV10, the best at each charge that the defect held. A relaxation stops, often at its first step in the second functional, once it is predicted to gain under 4 meV more in the first or 8 meV in the second, and that gain is counted. One that runs out of steps may have up to 50 meV left. The size correction (after Kumagai and Oba) uses a static permittivity of 4.0 to 9.0 by axis.", "Only the nearest neighbours are listed, so longer bonds may be left out.", "The remaining notes are on the crystal's structure and ground state.", "The gap in r²SCAN+rVV10 is typically 20 to 30% too narrow, by our tests."], "caution": "Some of these results are doubtful; see the notes after them.", "structure": {"cell": {"a": 10.487, "b": 16.267, "c": 6.841, "beta": 97.97}, "sites": [["K", "4i", 0.3602, 0, 0.2213], ["Ca", "2a", 0, 0, 0], ["C", "4g", 0, 0.3208, 0], ["C", "4h", 0, 0.3141, 0.5], ["C", "8j", 0.1024, 0.1832, 0.5909], ["C", "8j", 0.1032, 0.1901, 0.0906], ["O", "4g", 0, 0.3962, 0], ["O", "4h", 0, 0.3894, 0.5], ["O", "4i", 0.1058, 0, 0.3318], ["O", "4i", 0.1923, 0, 0.8579], ["O", "8j", 0.1997, 0.1476, 0.676], ["O", "8j", 0.1999, 0.1538, 0.1748], ["N", "4g", 0, 0.1489, 0], ["N", "4h", 0, 0.1414, 0.5], ["N", "8j", 0.1009, 0.2681, 0.59], ["N", "8j", 0.1005, 0.2751, 0.0911], ["H", "8j", 0.0753, 0.0482, 0.398], ["H", "8j", 0.1787, 0.2986, 0.6681], ["H", "8j", 0.1776, 0.306, 0.1687], ["H", "8j", 0.2018, 0.0487, 0.7766]], "relaxed_in": "r²SCAN+rVV10", "starting_structure": "a measured one from the Crystallography Open Database"}, "values": {"stable_charges": null, "transition_levels": null, "formation_energy_with_fermi_level_at_valence_band_top_eV": null, "formation_energy_with_fermi_level_in_mid_gap_eV": null}, "ground_state": {"method": "r²SCAN+rVV10", "program": "our DFT code", "energy_above_hull_meV_per_atom": 6, "magnetic_order": "none"}, "notes_on_the_results": {"notes": ["The band edges are HSE06's, by our DFT code, 6.2 eV apart. Aligned by the mean electrostatic potential, HSE06's valence-band top lies 0.70 eV below r²SCAN+rVV10's, and its conduction-band bottom 0.47 eV above r²SCAN+rVV10's, whose gap is 5.03 eV with the supercell's settings. Unless it is said below, a deep level stays put while those edges move, so its depth changes by that edge's shift.", "The defect's levels aren't settled, since at a charge of +3 and −1 a run didn't finish or didn't settle.", "The study goes on without counting those runs of the defect, so none of the numbers below is settled. That leaves no calculated state at a charge of +3 and −1, though one there may be stable. It may lie far lower, so any formation energy below may be far too high, and any charge beyond those that were calculated is a guess. As the Fermi level rises through the gap, the defect's charge goes from +2 to +1, then 0. (+2/+1) lies 0.67 eV above the valence-band top and 5.53 eV below the conduction-band bottom. (+1/0) lies 2.02 eV above the valence-band top and 4.18 eV below the conduction-band bottom.", "At a charge of +2, with three unpaired electrons and 94% of the atoms' spin on one Mn, it has 4 O at 1.93 Å, 2 N at 2.05 Å and 4 H at 2.54 Å, where Ca had 4 O at 2.36 to 2.38 Å, 2 N at 2.42 Å and 4 H at 2.84 Å. At a charge of +1, with four unpaired electrons and 95% of the atoms' spin on one Mn, it has 4 O at 1.94 to 2.08 Å, 2 N at 2.25 Å and 4 H at 2.62 Å, where Ca had 4 O at 2.36 to 2.38 Å, 2 N at 2.42 Å and 4 H at 2.84 Å. At a charge of 0, with five unpaired electrons and 97% of the atoms' spin on one Mn, it has 4 O at 2.19 to 2.24 Å, 2 N at 2.29 Å and 4 H at 2.73 Å, where Ca had 4 O at 2.36 to 2.38 Å, 2 N at 2.42 Å and 4 H at 2.84 Å.", "Formation energy, not settled: −0.42 eV with the Fermi level in mid-gap (−3.12 eV at the valence-band top and −0.42 eV at the conduction-band bottom), with chemical potentials, counted from the elements at 0 K, of −2.16 eV for Mn and −5.66 eV for Ca, in equilibrium with elemental C, solid CaCO₃ from the Materials Project, solid C₃H₃O₃N₃ from the Materials Project, solid NH₄CH₂O₂N from the Materials Project, solid KC₃H₂O₃N₃·H₂O, solid K₂C₃O₃N₃H and solid MnCO₃ from the Materials Project. By these energies the crystal can't form from H₂, N₂ and O₂ at 1000 K and 1 bar (−0.71 eV for H, −1.03 eV for N and −1.10 eV for O), so, of the growths that its competing phases allow, the one that needs the least of those gases is taken, whether or not it is the best. Where the energy is below zero, the defect would form until it had moved the Fermi level. These energies put the crystal 4 meV per atom above its competing phases of other formulas, which is within the functional's error, so it is taken as level with them, which narrows the chemical potentials' range or fixes them.", "At a charge of +1 the defect can capture an electron from the conduction-band bottom, which frees 4.18 eV. Its luminescence isn't settled, since its levels aren't, so these numbers are only for information. The atoms then move, by 3.6 amu^½ Å in mass-weighted distance, and give 1.54 eV to phonons, so the emission peaks at 2.64 eV. Of that relaxation, 0.39 eV is the correction for the cell's size, mostly for the ions' polarisation beyond it. The motion and its forces are only those within the cell. By the forces that set off that motion, the phonons' mean energy is 117 meV, and so the Huang–Rhys factor is 13. That makes the band 1.00 eV wide at half its height in the cold, and 1.01 eV at 300 K. The two states' parabolas cross 1.1 eV up, which is the classical barrier to capture without light. Any error in HSE06's gap passes into these energies.", "At a charge of +3, +2, +1 and −1 at least one starting structure didn't settle, or rearranged the whole cell, and is left out. Where Mn has a partly filled d or f shell, its levels are less sure, since r²SCAN misplaces such a shell."]}, "run_times": {"this_property": ["Our DFT code, r²SCAN single point, 2 runs (59 atoms): 14 s (24 k-points) and 21 s (80 k-points) on 16 vCPUs (AMD EPYC).", "Our DFT code, r²SCAN single point with band energies, 3 runs (59 atoms): from 17 s (24 k-points, bands at 32 k-points) to 23 s (36 k-points, bands at 4 k-points) on 16 vCPUs, summing to 62 s.", "Our DFT code, HSE06 single point with band energies (59 atoms, 12 k-points, bands at 3 k-points): 5.1 min on 16 vCPUs (Intel Xeon).", "Our DFT code, r²SCAN DFPT Γ-point phonons, permittivity and Born charges with their ground state (59 atoms, 24 k-points, further k-points of its own for the field's response): 4.2 min on 16 vCPUs (Intel Xeon).", "pydefect, finite-size charge corrections, 21 runs: 1 to 4 s each on 4 vCPUs, summing to 47 s.", "Its runs, timed or not, include those on the perfect crystal, and any on an element, but not those behind its hull of competing phases."]}}